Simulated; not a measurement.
{"formula": "K6H2ICl3", "space_group": "C2/m", "property": "spin–orbit splittings at the band edges", "method": {"name": "r²SCAN with spin–orbit coupling", "program": "dft", "known_error": "In our tests on 11 semiconductors with no atom heavier than tellurium, r²SCAN's split-off energies were typically 5% under the measured ones (in Carrier and Wei, arXiv:cond-mat/0403409), while its gaps are usually too narrow, and its spin splittings have had only one test against measurement (Sakano et al., arXiv:1205.3005)."}, "notes": ["The bands, and so the gap, were made self-consistent with spin–orbit coupling, with no atom moved.", "The crystal has an inversion, which with time reversal keeps every level twofold, so no band's spins are split.", "Coordinates of k are in the reciprocal axes of the conventional cell.", "The remaining notes are on the crystal's structure and ground state.", "The gap in r²SCAN+rVV10 is typically 20 to 30% too narrow, by our tests."], "values": {"r²SCAN_gap_without_the_coupling_eV": 4.14, "r²SCAN_gap_with_the_coupling_eV": 4.14, "valence_top_at": "near k = (0.83, 0.42, 0.08)", "conduction_bottom_at": "zone-boundary point k = (1, 0, −0.5)", "valence_spin_splitting_meV": 0, "valence_spin_splitting_coefficient_α_eV_Å": 0, "conduction_spin_splitting_meV": 0, "conduction_spin_splitting_coefficient_α_eV_Å": 0}, "structure": {"cell": {"a": 19.237, "b": 4.437, "c": 8.91, "beta": 103.45}, "sites": [["K", "4i", 0.172, 0, 0.5743], ["K", "4i", 0.1763, 0, 0.0994], ["K", "4i", 0.4915, 0, 0.7216], ["H", "4i", 0.3274, 0, 0.6551], ["I", "2a", 0, 0, 0], ["Cl", "2c", 0, 0, 0.5], ["Cl", "4i", 0.3375, 0, 0.1726]], "relaxed_in": "r²SCAN+rVV10", "starting_structure": "a calculated one from the Alexandria database"}, "ground_state": {"method": "r²SCAN+rVV10", "program": "dft", "energy_above_hull_meV_per_atom": 50, "magnetic_order": "none"}, "notes_on_the_results": {"notes": ["Without the coupling, neither edge is a threefold level that lies clear of the other bands, so no split-off energy is given."]}, "run_times": {"this_property": ["r²SCAN single point, 2 runs (12 atoms): 10 s (24 k-points) and 17 s (120 k-points) on 4 vCPUs (Intel Xeon).", "r²SCAN single point with band energies (12 atoms, 24 k-points, bands at 65 k-points): 10 s on 16 vCPUs (Intel Xeon).", "r²SCAN single point with band energies (12 atoms, 24 k-points, bands at 13 k-points): 11 s on 4 vCPUs (Intel Xeon).", "r²SCAN+SOC single point with band energies (12 atoms, 24 k-points, with a search for the band edges over many further k-points): 16 s on 16 vCPUs (Intel Xeon).", "Together these used 9.5 vCPU-minutes."]}}